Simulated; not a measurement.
{"formula": "SrCu2GeSi", "space_group": "I4mm", "property": "surface energy and work function", "of": {"face": "(1 0 3)", "terminations": ["Cu, with Si at 0.39 Å beneath it as cut", "Cu, with Ge at 0.28 Å beneath it as cut"]}, "method": {"name": "r²SCAN on a slab", "program": "dft", "known_error": "In our r²SCAN tests, work functions were 0.2 eV too low on average and up to 0.7 (37 faces of 16 crystals), and five elements' mean surface energies within 21% of measurement; compounds' are untested."}, "notes": ["The surface stress is rough: in our test on one face of a metal, it went from 0.8 to 1.9 N/m with the mesh and the thickness.", "The cut breaks 17.7 Sr–Cu (3.25 to 3.30 Å), 5.9 Cu–Cu (2.98 Å), 5.9 Sr–Ge (3.22 Å), 5.9 Sr–Si (3.25 Å), 2.9 Cu–Ge (2.48 Å), 2.9 Cu–Si (2.41 Å) and 2.9 Ge–Si (2.53 Å) bonds per nm², for the two new faces together.", "The slab's two sides differ, so its energy and stress are their means, and any pair of numbers is in the order of the terminations.", "The slab is bare and stoichiometric. A learned potential (PET-OMat) chose its cut and starting positions, from which r²SCAN relaxed it, with its middle held. A reconstruction may have been missed, and no other thickness was tried."], "structure": {"cell": {"a": 4.21, "c": 10.047}, "sites": [["Sr", "2a", 0, 0, 0], ["Cu", "4b", 0, 0.5, 0.2464], ["Ge", "2a", 0, 0, 0.3778], ["Si", "2a", 0, 0, 0.6295]], "relaxed_in": "r²SCAN", "starting_structure": "a calculated one from the Open Quantum Materials Database", "slab": {"atoms": 30, "thickness_A": 15.7, "surface_cell": {"a": 4.21, "b": 8.34, "gamma": 104.6}}}, "values": {"mean_surface_energy_J_per_m2": 0.93, "work_function_eV": [3.55, 3.6], "mean_tensile_surface_stress_averaged_over_directions_N_per_m": -0.3, "outer_atoms_move_out_from_slab_middle_A": [{"Cu": -0.43}, {"Cu": -0.37}]}, "ground_state": {"method": "r²SCAN", "program": "dft", "energy_above_hull_meV_per_atom": 29, "magnetic_order": "none"}, "run_times": {"this_property": ["The learned potential PET-OMat, first guess at the structure, which DFT may not use (5 atoms): 11 s on 4 vCPUs (Intel Xeon).", "The learned potential PET-OMat, screening and relaxations of candidate slabs, 3 runs (at most 112 atoms): from 32 s (1 face) to 4.3 min (13 faces) on 16 vCPUs, summing to 5.5 min.", "r²SCAN relaxation in a fixed cell, 5 runs (cell with vacuum): from 75 s (30 atoms, 45 k-points, 4 steps) to 3.9 min (40 atoms, 35 k-points, 5 steps) on 16 vCPUs (Intel Xeon), summing to 12 min.", "r²SCAN single point, 7 runs: from 33 s (20 atoms, 169 k-points, cell with vacuum) to 3.2 min (30 atoms, 91 k-points, cell with vacuum) on 16 vCPUs, summing to 11 min.", "r²SCAN single point, 2 runs (5 atoms): 1.7 min (2,873 k-points) and 2.5 min (2,275 k-points) on 4 vCPUs (Intel Xeon).", "Together these used 7.7 vCPU-hours.", "These runs were for 5 cuts of its faces together."]}}